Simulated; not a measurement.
{"formula": "Ca2ZnSbP", "space_group": "P2_1/m", "property": "dielectric response", "method": {"name": "r²SCAN perturbation theory for the field, and r²SCAN+rVV10 finite displacements for the vibrations, at 0 K", "program": "dft", "known_error": "In our tests against measurements, in r²SCAN, electronic permittivities of main-group and closed-shell compounds were typically 4% too high (65 crystals), and static ones under 20 were 4% off (85, mostly measured at room temperature)."}, "notes": ["In our tests on crystals that have gaps under 1.5 eV and no Pb or Bi, the electronic permittivity was up to 40% off.", "The indices and the reflectance, at normal incidence, hold well below the gap and above the vibrations, and the polarisability is by Clausius and Mossotti's relation. A single permittivity is a mean over directions, and the single index and the reflectance follow from the mean electronic permittivity. The principal indices are listed lowest first, and the birefringence is their spread.", "Tensors have x along a and y in the plane of a and b, and a Born tensor is that of the atom at its site's listed position, with a row for each direction of the field. An element's sites are numbered in the structure's order.", "The listed frequencies are harmonic, at Γ and transverse, with each degenerate set given once. Stability away from Γ wasn't calculated.", "The values leave out spin–orbit coupling.", "The remaining notes are on the crystal's structure and ground state.", "Without spin–orbit coupling, a narrow gap in r²SCAN+rVV10 of a compound of Sb, Te, Hg or Tl can be too wide as well as too narrow."], "caution": "Some of these results are doubtful; see the notes after them.", "structure": {"cell": {"a": 7.346, "b": 4.26, "c": 8.745, "beta": 106.33}, "sites": [["Ca", "2e", 0.1788, 0.25, 0.3925], ["Ca", "2e", 0.2184, 0.25, 0.9718], ["Zn", "2e", 0.5114, 0.25, 0.734], ["Sb", "2e", 0.7028, 0.25, 0.3032], ["P", "2e", 0.8297, 0.25, 0.8224]], "relaxed_in": "r²SCAN+rVV10", "starting_structure": "a calculated one from the Alexandria database"}, "values": {"static_permittivity": 16.3, "electronic_permittivity": 9.5, "ionic_permittivity": 6.81, "refractive_index": 3.08, "principal_refractive_indices": [2.796, 3.114, 3.313], "birefringence": 0.517, "reflectance_below_the_gap": 0.26, "electronic_polarisability_Å3_per_formula_unit": 23.2, "static_permittivity_tensor": [[17.7, 0, 1.3], [0, 17.0, 0], [1.3, 0, 14.2]], "electronic_permittivity_tensor": [[9.46, 0, 0.63], [0, 11.0, 0], [0.63, 0, 8.06]], "born_charges_e": [{"site": "Ca1", "mean": 2.32, "tensor": [[2.22, 0, 0.09], [0, 2.33, 0], [-0.06, 0, 2.42]]}, {"site": "Ca2", "mean": 2.46, "tensor": [[2.43, 0, 0.07], [0, 2.29, 0], [0.17, 0, 2.66]]}, {"site": "Zn", "mean": 1.32, "tensor": [[1.66, 0, 0.56], [0, 2.2, 0], [0.5, 0, 0.11]]}, {"site": "Sb", "mean": -2.88, "tensor": [[-2.57, 0, -0.24], [0, -3.8, 0], [-0.24, 0, -2.26]]}, {"site": "P", "mean": -3.23, "tensor": [[-3.74, 0, -0.48], [0, -3.02, 0], [-0.37, 0, -2.93]]}], "infrared_active_frequencies_cm-1": [94, 95, 103, 124, 130, 154, 183, 204, 234, 251, 261, 368], "permittivity_that_each_adds": [0.29, 0.24, 1.01, 1.57, 0.26, 0.07, 0.71, 0.13, 0.01, 0.99, 0.98, 0.55], "other_optical_frequencies_cm-1": [52, 53, 60, 91, 92, 127, 134, 152, 159, 176, 183, 222, 255, 265, 382], "highest_polar_longitudinal_frequency_cm-1": 401}, "ground_state": {"method": "r²SCAN+rVV10", "program": "dft", "energy_above_hull_meV_per_atom": 44, "magnetic_order": "none"}, "notes_on_the_results": {"notes": ["The least direct gap is only 0.99 eV in r²SCAN+rVV10, whose gaps are usually too narrow, so the electronic permittivity and the figures that grow with it may be too large. In our tests r²SCAN's ε∞ was 7% above measurement in GaAs, but 29% in Cu₂O, whose band edge has d states.", "Of the 6.81 that the ions add to the mean permittivity, 1.57 comes from the vibration at 124 cm⁻¹ (kinetic energy 54% Ca and 32% Sb), 1.01 from that at 103 cm⁻¹ (73% Ca and 12% Zn) and 0.99 from that at 251 cm⁻¹ (73% P and 27% Ca). The lowest vibration that adds 0.1 or more is at 94 cm⁻¹ (59% Zn and 38% Sb), and adds 0.29. The polar vibrations' mean frequency, weighted by what each adds and taken over inverse squares, is 143 cm⁻¹.", "The lowest optical vibration's kinetic energy is 47% Sb, 40% Zn and 10% Ca, and the highest one's 77% P and 20% Zn.", "The structure's symmetry forbids piezoelectricity."]}, "run_times": {"this_property": ["r²SCAN+rVV10 finite-difference Γ-point phonons with their ground state (10 atoms, 96 k-points): 1.9 min on 16 vCPUs (Intel Xeon).", "r²SCAN DFPT permittivity and Born charges with their ground state (10 atoms, 96 k-points, 260-point k-mesh for the density and further k-points of its own for the field's response): 2.1 min on 16 vCPUs (Intel Xeon).", "Together these used 64 vCPU-minutes."]}}